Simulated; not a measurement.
{"series": "Core levels after adsorption of GaEt3 on metals with adsorbed O", "what_changes": "the metal, with its usual cover of O", "about": "These values are gathered from the members' own records, and the series may have further members that aren't given here. A pair of members is compared in the methods that have both. The methods disagree on it if two put it in opposite orders, each by more than any stated margin, and it's otherwise too close to tell if one is within that margin. Signs are counted likewise. A percentage is null where the mean size is within the margin. Agreement between methods doesn't show that they're right.", "quantities": [{"quantity": "Ga 2p3/2 binding energy from the Fermi level, in eV", "methods_and_checks": ["Plane-wave PAW DFT in VASP 6.6.1, as the difference of total energies with and without a core hole, corrected on a surface for the hole's periodic images. Each functional takes the same structure, which r²SCAN+rVV10 in our DFT code relaxed, mostly from a learned potential's proposal. Each element's binding energies are tied to one measured line, so the functionals' agreement on their size shows little, and it's their changes between members that test them. The runs have a frozen core, and on our test molecules r²SCAN's 2p shifts of Al, Si, P and S were on average 6 to 7% larger than all-electron PySCF's, by up to 0.6 eV, and some metals' were off by as large a share or more. A small shift whose initial- and final-state parts nearly cancel can be off by a larger one. A member with unlike atoms of an element gives the sort that its note names. Unless the quantity names an element, that atom can be of another element from one member to the next, as the one that binds comes first. Outside metals each face has its own zero, its vacuum level, so a change of binding energy between faces includes that of their potentials, and spectra wouldn't show it as it stands. Members can differ in their site and coverage, and their own records have the known errors."], "members": [{"member": "Mo(110), with half a layer of O in threefold hollows (2×1)", "note": "2p3/2 of Ga in GaEt3, bonded to 3 C, and to O of the surface; its sort is unchecked against measurements", "r²SCAN": 1115.83, "RPBE": 1115.79, "PBEsol": 1115.7}, {"member": "Ru(0001), with a quarter layer of O in hcp hollows (2×2)", "note": "2p3/2 of Ga in GaEt3, bonded to 3 C, and to O of the surface; its sort is unchecked against measurements", "r²SCAN": 1115.93, "RPBE": 1115.9, "PBEsol": 1115.82}, {"member": "Ir(111), with a quarter layer of O in fcc hollows (2×2)", "note": "2p3/2 of Ga in GaEt3, bonded to 3 C, and to O of the surface; its sort is unchecked against measurements", "r²SCAN": 1115.53, "RPBE": 1115.54, "PBEsol": 1115.48}], "agreement": {"margin": 0.1, "all methods": {"on_each_member's_sign": {"agree": 3, "disagree": 0}, "on_each_pair's_order": {"agree": 2, "disagree": 0, "too_close_to_tell": 1}}, "RPBE against r²SCAN": {"on_each_member's_sign": {"agree": 3, "disagree": 0}, "on_each_pair's_order": {"agree": 2, "disagree": 0, "too_close_to_tell": 1}, "mean_difference": -0.02, "mean_absolute_difference_as_percent_of_the_mean_size": 0.0, "mean_absolute_difference_in_changes_between_members_as_percent_of_their_mean_size": 12.5}, "PBEsol against r²SCAN": {"on_each_member's_sign": {"agree": 3, "disagree": 0}, "on_each_pair's_order": {"agree": 2, "disagree": 0, "too_close_to_tell": 1}, "mean_difference": -0.0967, "mean_absolute_difference_as_percent_of_the_mean_size": 0.0, "mean_absolute_difference_in_changes_between_members_as_percent_of_their_mean_size": 20.0}}}, {"quantity": "shift from free GaEt3's Ga bonded to 3 C, in eV", "methods_and_checks": ["Plane-wave PAW DFT in VASP 6.6.1, as the difference of total energies with and without a core hole, corrected on a surface for the hole's periodic images. Each functional takes the same structure, which r²SCAN+rVV10 in our DFT code relaxed, mostly from a learned potential's proposal. Each element's binding energies are tied to one measured line, so the functionals' agreement on their size shows little, and it's their changes between members that test them. The runs have a frozen core, and on our test molecules r²SCAN's 2p shifts of Al, Si, P and S were on average 6 to 7% larger than all-electron PySCF's, by up to 0.6 eV, and some metals' were off by as large a share or more. A small shift whose initial- and final-state parts nearly cancel can be off by a larger one. A member with unlike atoms of an element gives the sort that its note names. Unless the quantity names an element, that atom can be of another element from one member to the next, as the one that binds comes first. Outside metals each face has its own zero, its vacuum level, so a change of binding energy between faces includes that of their potentials, and spectra wouldn't show it as it stands. Members can differ in their site and coverage, and their own records have the known errors."], "members": [{"member": "Mo(110), with half a layer of O in threefold hollows (2×1)", "note": "2p3/2 of Ga in GaEt3, bonded to 3 C, and to O of the surface; counted from free GaEt3's Ga bonded to 3 C; its sort is unchecked against measurements", "r²SCAN": -1.84, "RPBE": -1.91, "PBEsol": -1.81}, {"member": "Ru(0001), with a quarter layer of O in hcp hollows (2×2)", "note": "2p3/2 of Ga in GaEt3, bonded to 3 C, and to O of the surface; counted from free GaEt3's Ga bonded to 3 C; its sort is unchecked against measurements", "r²SCAN": -1.62, "RPBE": -1.69, "PBEsol": -1.54}, {"member": "Ir(111), with a quarter layer of O in fcc hollows (2×2)", "note": "2p3/2 of Ga in GaEt3, bonded to 3 C, and to O of the surface; counted from free GaEt3's Ga bonded to 3 C; its sort is unchecked against measurements", "r²SCAN": -1.52, "RPBE": -1.6, "PBEsol": -1.45}], "agreement": {"margin": 0.1, "all methods": {"on_each_member's_sign": {"agree": 3, "disagree": 0}, "on_each_pair's_order": {"agree": 2, "disagree": 0, "too_close_to_tell": 1}}, "RPBE against r²SCAN": {"on_each_member's_sign": {"agree": 3, "disagree": 0}, "on_each_pair's_order": {"agree": 2, "disagree": 0, "too_close_to_tell": 1}, "mean_difference": -0.0733, "mean_absolute_difference_as_percent_of_the_mean_size": 4.4, "mean_absolute_difference_in_changes_between_members_as_percent_of_their_mean_size": 3.1}, "PBEsol against r²SCAN": {"on_each_member's_sign": {"agree": 3, "disagree": 0}, "on_each_pair's_order": {"agree": 2, "disagree": 0, "too_close_to_tell": 1}, "mean_difference": 0.06, "mean_absolute_difference_as_percent_of_the_mean_size": 3.6, "mean_absolute_difference_in_changes_between_members_as_percent_of_their_mean_size": 15.6}}}, {"quantity": "C 1s binding energy from the Fermi level, in eV", "methods_and_checks": ["Plane-wave PAW DFT in VASP 6.6.1, as the difference of total energies with and without a core hole, corrected on a surface for the hole's periodic images. Each functional takes the same structure, which r²SCAN+rVV10 in our DFT code relaxed, mostly from a learned potential's proposal. Each element's binding energies are tied to one measured line, so the functionals' agreement on their size shows little, and it's their changes between members that test them. The runs have a frozen core, and on our test molecules r²SCAN's 2p shifts of Al, Si, P and S were on average 6 to 7% larger than all-electron PySCF's, by up to 0.6 eV, and some metals' were off by as large a share or more. A small shift whose initial- and final-state parts nearly cancel can be off by a larger one. A member with unlike atoms of an element gives the sort that its note names. Unless the quantity names an element, that atom can be of another element from one member to the next, as the one that binds comes first. Outside metals each face has its own zero, its vacuum level, so a change of binding energy between faces includes that of their potentials, and spectra wouldn't show it as it stands. Members can differ in their site and coverage, and their own records have the known errors."], "members": [{"member": "Mo(110), with half a layer of O in threefold hollows (2×1)", "note": "1s of C in GaEt3, bonded to 2 H, C and Ga; its sort is unchecked against measurements", "r²SCAN": 283.02, "RPBE": 283.09, "PBEsol": 283.1}, {"member": "Ru(0001), with a quarter layer of O in hcp hollows (2×2)", "note": "1s of C in GaEt3, bonded to 2 H, C and Ga; its sort is unchecked against measurements", "r²SCAN": 283.19, "RPBE": 283.26, "PBEsol": 283.27}, {"member": "Ir(111), with a quarter layer of O in fcc hollows (2×2)", "note": "1s of C in GaEt3, bonded to 2 H, C and Ga; its sort is unchecked against measurements", "r²SCAN": 282.78, "RPBE": 282.89, "PBEsol": 282.93}], "agreement": {"margin": 0.1, "all methods": {"on_each_member's_sign": {"agree": 3, "disagree": 0}, "on_each_pair's_order": {"agree": 3, "disagree": 0}}, "RPBE against r²SCAN": {"on_each_member's_sign": {"agree": 3, "disagree": 0}, "on_each_pair's_order": {"agree": 3, "disagree": 0}, "mean_difference": 0.0833, "mean_absolute_difference_as_percent_of_the_mean_size": 0.0, "mean_absolute_difference_in_changes_between_members_as_percent_of_their_mean_size": 9.8}, "PBEsol against r²SCAN": {"on_each_member's_sign": {"agree": 3, "disagree": 0}, "on_each_pair's_order": {"agree": 3, "disagree": 0}, "mean_difference": 0.103, "mean_absolute_difference_as_percent_of_the_mean_size": 0.0, "mean_absolute_difference_in_changes_between_members_as_percent_of_their_mean_size": 17.1}}}, {"quantity": "shift from free GaEt3's C bonded to 2 H, C and Ga, in eV", "methods_and_checks": ["Plane-wave PAW DFT in VASP 6.6.1, as the difference of total energies with and without a core hole, corrected on a surface for the hole's periodic images. Each functional takes the same structure, which r²SCAN+rVV10 in our DFT code relaxed, mostly from a learned potential's proposal. Each element's binding energies are tied to one measured line, so the functionals' agreement on their size shows little, and it's their changes between members that test them. The runs have a frozen core, and on our test molecules r²SCAN's 2p shifts of Al, Si, P and S were on average 6 to 7% larger than all-electron PySCF's, by up to 0.6 eV, and some metals' were off by as large a share or more. A small shift whose initial- and final-state parts nearly cancel can be off by a larger one. A member with unlike atoms of an element gives the sort that its note names. Unless the quantity names an element, that atom can be of another element from one member to the next, as the one that binds comes first. Outside metals each face has its own zero, its vacuum level, so a change of binding energy between faces includes that of their potentials, and spectra wouldn't show it as it stands. Members can differ in their site and coverage, and their own records have the known errors."], "members": [{"member": "Mo(110), with half a layer of O in threefold hollows (2×1)", "note": "1s of C in GaEt3, bonded to 2 H, C and Ga; counted from free GaEt3's C bonded to 2 H, C and Ga; its sort is unchecked against measurements", "r²SCAN": -1.37, "RPBE": -1.45, "PBEsol": -1.35}, {"member": "Ru(0001), with a quarter layer of O in hcp hollows (2×2)", "note": "1s of C in GaEt3, bonded to 2 H, C and Ga; counted from free GaEt3's C bonded to 2 H, C and Ga; its sort is unchecked against measurements", "r²SCAN": -1.08, "RPBE": -1.16, "PBEsol": -1.03}, {"member": "Ir(111), with a quarter layer of O in fcc hollows (2×2)", "note": "1s of C in GaEt3, bonded to 2 H, C and Ga; counted from free GaEt3's C bonded to 2 H, C and Ga; its sort is unchecked against measurements", "r²SCAN": -0.99, "RPBE": -1.09, "PBEsol": -0.95}], "agreement": {"margin": 0.1, "all methods": {"on_each_member's_sign": {"agree": 3, "disagree": 0}, "on_each_pair's_order": {"agree": 2, "disagree": 0, "too_close_to_tell": 1}}, "RPBE against r²SCAN": {"on_each_member's_sign": {"agree": 3, "disagree": 0}, "on_each_pair's_order": {"agree": 2, "disagree": 0, "too_close_to_tell": 1}, "mean_difference": -0.0867, "mean_absolute_difference_as_percent_of_the_mean_size": 7.6, "mean_absolute_difference_in_changes_between_members_as_percent_of_their_mean_size": 5.3}, "PBEsol against r²SCAN": {"on_each_member's_sign": {"agree": 3, "disagree": 0}, "on_each_pair's_order": {"agree": 2, "disagree": 0, "too_close_to_tell": 1}, "mean_difference": 0.0367, "mean_absolute_difference_as_percent_of_the_mean_size": 3.2, "mean_absolute_difference_in_changes_between_members_as_percent_of_their_mean_size": 7.9}}}, {"quantity": "shift from free GaEt3's C bonded to 3 H and C, in eV", "methods_and_checks": ["Plane-wave PAW DFT in VASP 6.6.1, as the difference of total energies with and without a core hole, corrected on a surface for the hole's periodic images. Each functional takes the same structure, which r²SCAN+rVV10 in our DFT code relaxed, mostly from a learned potential's proposal. Each element's binding energies are tied to one measured line, so the functionals' agreement on their size shows little, and it's their changes between members that test them. The runs have a frozen core, and on our test molecules r²SCAN's 2p shifts of Al, Si, P and S were on average 6 to 7% larger than all-electron PySCF's, by up to 0.6 eV, and some metals' were off by as large a share or more. A small shift whose initial- and final-state parts nearly cancel can be off by a larger one. A member with unlike atoms of an element gives the sort that its note names. Unless the quantity names an element, that atom can be of another element from one member to the next, as the one that binds comes first. Outside metals each face has its own zero, its vacuum level, so a change of binding energy between faces includes that of their potentials, and spectra wouldn't show it as it stands. Members can differ in their site and coverage, and their own records have the known errors."], "members": [{"member": "Mo(110), with half a layer of O in threefold hollows (2×1)", "note": "1s of C in GaEt3, bonded to 3 H and C; the mean of 1 at -1.25 and 2 at -1.43 in r²SCAN; counted from free GaEt3's C bonded to 3 H and C; its sort is unchecked against measurements", "r²SCAN": -1.37, "RPBE": -1.47, "PBEsol": -1.37}, {"member": "Ru(0001), with a quarter layer of O in hcp hollows (2×2)", "note": "1s of C in GaEt3, bonded to 3 H and C; counted from free GaEt3's C bonded to 3 H and C; its sort is unchecked against measurements", "r²SCAN": -1.16, "RPBE": -1.3, "PBEsol": -1.15}, {"member": "Ir(111), with a quarter layer of O in fcc hollows (2×2)", "note": "1s of C in GaEt3, bonded to 3 H and C; counted from free GaEt3's C bonded to 3 H and C; its sort is unchecked against measurements", "r²SCAN": -1.26, "RPBE": -1.39, "PBEsol": -1.23}], "agreement": {"margin": 0.1, "all methods": {"on_each_member's_sign": {"agree": 3, "disagree": 0}, "on_each_pair's_order": {"agree": 1, "disagree": 0, "too_close_to_tell": 2}}, "RPBE against r²SCAN": {"on_each_member's_sign": {"agree": 3, "disagree": 0}, "on_each_pair's_order": {"agree": 1, "disagree": 0, "too_close_to_tell": 2}, "mean_difference": -0.123, "mean_absolute_difference_as_percent_of_the_mean_size": 9.8, "mean_absolute_difference_in_changes_between_members_as_percent_of_their_mean_size": 19.0}, "PBEsol against r²SCAN": {"on_each_member's_sign": {"agree": 3, "disagree": 0}, "on_each_pair's_order": {"agree": 2, "disagree": 0, "too_close_to_tell": 1}, "mean_difference": 0.0133, "mean_absolute_difference_as_percent_of_the_mean_size": 1.1, "mean_absolute_difference_in_changes_between_members_as_percent_of_their_mean_size": 14.3}}}, {"quantity": "shift from the substrate's own line, of a surface atom that the species has changed, in eV", "methods_and_checks": ["Plane-wave PAW DFT in VASP 6.6.1, as the difference of total energies with and without a core hole, corrected on a surface for the hole's periodic images. Each functional takes the same structure, which r²SCAN+rVV10 in our DFT code relaxed, mostly from a learned potential's proposal. Each element's binding energies are tied to one measured line, so the functionals' agreement on their size shows little, and it's their changes between members that test them. The runs have a frozen core, and on our test molecules r²SCAN's 2p shifts of Al, Si, P and S were on average 6 to 7% larger than all-electron PySCF's, by up to 0.6 eV, and some metals' were off by as large a share or more. A small shift whose initial- and final-state parts nearly cancel can be off by a larger one. A member with unlike atoms of an element gives the sort that its note names. Unless the quantity names an element, that atom can be of another element from one member to the next, as the one that binds comes first. Outside metals each face has its own zero, its vacuum level, so a change of binding energy between faces includes that of their potentials, and spectra wouldn't show it as it stands. Members can differ in their site and coverage, and their own records have the known errors."], "members": [{"member": "Ru(0001), with a quarter layer of O in hcp hollows (2×2)", "note": "3d5/2 of surface Ru bonded to H and 9 Ru; its sort is unchecked against measurements", "r²SCAN": -0.43, "RPBE": -0.41, "PBEsol": -0.37}, {"member": "Ir(111), with a quarter layer of O in fcc hollows (2×2)", "note": "4f7/2 of surface Ir bonded to H and 9 Ir; its sort is unchecked against measurements", "r²SCAN": -0.6, "RPBE": -0.59, "PBEsol": -0.57}], "agreement": {"margin": 0.1, "all methods": {"on_each_member's_sign": {"agree": 2, "disagree": 0}, "on_each_pair's_order": {"agree": 1, "disagree": 0}}, "RPBE against r²SCAN": {"on_each_member's_sign": {"agree": 2, "disagree": 0}, "on_each_pair's_order": {"agree": 1, "disagree": 0}, "mean_difference": 0.015, "mean_absolute_difference_as_percent_of_the_mean_size": 2.9, "mean_absolute_difference_in_changes_between_members_as_percent_of_their_mean_size": 5.9}, "PBEsol against r²SCAN": {"on_each_member's_sign": {"agree": 2, "disagree": 0}, "on_each_pair's_order": {"agree": 1, "disagree": 0}, "mean_difference": 0.045, "mean_absolute_difference_as_percent_of_the_mean_size": 8.7, "mean_absolute_difference_in_changes_between_members_as_percent_of_their_mean_size": 17.6}}}]}